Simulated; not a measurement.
{"formula": "BaZn3ScGaO7", "space_group": "P6_3mc", "property": "surface energy and band edges", "of": {"face": "(0 0 0 1)", "terminations": ["Ba, with 3 O at 0.16 Å beneath it as cut", "3 Zn, with 4 O at 0.64 Å beneath it as cut"]}, "method": {"name": "r²SCAN on a slab", "program": "dft"}, "notes": ["The cut breaks 9.0 Ba–O (2.98 Å) and 9.0 Zn–O (1.97 Å) bonds per nm², for the two new faces together.", "The slab's two sides differ, so its energy and stress are their means, and any pair of numbers is in the order of the terminations.", "The slab is bare and stoichiometric. A learned potential (PET-OMat) chose its cut.", "The remaining notes are on the crystal's structure and ground state.", "The gap in r²SCAN is typically 20 to 30% too narrow, by our tests."], "caution": "Some of these results are doubtful; see the notes after them.", "values": {"mean_surface_energy_J_per_m2": null, "ionisation_energy_eV": null, "electron_affinity_eV": null}, "structure": {"cell": {"a": 6.202, "c": 10.073}, "sites": [["Ba", "2b", "1/3", "2/3", 0], ["Zn", "6c", 0.1728, 0.8272, 0.3207], ["Sc", "2b", "1/3", "2/3", 0.6404], ["Ga", "2a", 0, 0, 0.0717], ["O", "2a", 0, 0, 0.2556], ["O", "6c", 0.1643, 0.8357, 0.5156], ["O", "6c", 0.4916, 0.5084, 0.757]], "relaxed_in": "r²SCAN", "starting_structure": "a calculated one from the Materials Project", "slab": {"atoms": 78, "thickness_A": 30.2, "surface_cell": {"a": 6.2, "b": 6.2, "gamma": 120.0}}}, "ground_state": {"method": "r²SCAN", "program": "dft", "energy_above_hull_meV_per_atom": 0, "magnetic_order": "none"}, "notes_on_the_results": {"notes": ["As cut, the slab has an electric field inside, from a polar cut or from charge that passes between its sides, and it wasn't relaxed. Another termination of this face needn't have one. Such a field tilts a slab's levels, and makes its energy depend on its thickness. So its figures are unreliable, and none is given as a value."], "on_the_method": {"known_error": "None applies, since it gives no value."}}, "run_times": {"this_property": ["The learned potential PET-OMat, first guess at the structure, which DFT may not use (26 atoms): 8 s on 4 vCPUs (Intel Xeon).", "The learned potential PET-OMat, screening and relaxations of candidate slabs, 5 runs: from 1.8 min (at most 128 atoms, 1 face) to 8.2 min (at most 128 atoms, 9 faces) on 16 vCPUs (AMD EPYC), summing to 26 min.", "r²SCAN relaxation in a fixed cell, 2 runs (cell with vacuum): 30 s (52 atoms, 6 k-points, 8 steps) and 61 s (104 atoms, 4 k-points, 6 steps) on 16 vCPUs (AMD EPYC).", "r²SCAN single point (104 atoms, 4 k-points, cell with vacuum): 4 s on one H100 GPU.", "r²SCAN single point, 3 runs: from 16 s (26 atoms, 32 k-points) to 89 s (52 atoms, 8 k-points, cell with vacuum) on 4 vCPUs, summing to 2.2 min.", "r²SCAN single point, 2 runs (26 atoms): 16 s (567 k-points) and 1.7 min (630 k-points) on 16 vCPUs (AMD EPYC).", "r²SCAN relaxation in a fixed cell, 2 runs (cell with vacuum): 63 s (78 atoms, 6 k-points, 8 steps) and 2.1 min (156 atoms, 4 k-points, 9 steps) on 16 vCPUs (AMD EPYC).", "r²SCAN single point, 13 runs (cell with vacuum): from 20 s (78 atoms, 16 k-points) to 11 min (130 atoms, 45 k-points) on 16 vCPUs, summing to 41 min.", "r²SCAN single point, 3 runs: from 15 s to 36 s (both of those: 26 atoms, 48 k-points) on 4 vCPUs (AMD EPYC), summing to 85 s.", "r²SCAN single point with band energies, 2 runs (cell with vacuum): 68 s (78 atoms, 8 k-points, bands at 14 k-points) and 8.3 min (156 atoms, 4 k-points, bands at 12 k-points) on 16 vCPUs.", "r²SCAN single point with band energies, 2 runs (26 atoms, bands at 1 k-point): 13 s (48 k-points) and 15 s (32 k-points) on 4 vCPUs (AMD EPYC).", "HSE06 single point (26 atoms, 48 k-points): 51 s on 16 vCPUs (Intel Xeon).", "HSE06 single point, 2 runs (4 k-points, cell with vacuum): 42 s (52 atoms) and 4.2 min (104 atoms) on 16 vCPUs (AMD EPYC).", "Together these used 24 vCPU-hours and 4 s of an H100.", "These runs were for 7 cuts of its faces together."]}}